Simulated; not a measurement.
{"formula": "ZrNi6Al6", "space_group": "Immm", "property": "plasma frequency and Fermi velocity", "method": {"name": "r²SCAN", "program": "The DFT code and BoltzTraP2 26.3.1", "known_error": "In our tests on 28 metals, its plasma frequencies missed the measured ones by 13% in the median and were mostly too high, most of all in the magnets Fe and FeSn, at 1.7 and 2.6 times the measured."}, "notes": ["BoltzTraP2 interpolated the bands from 1408 irreducible k-points. The sums over the Fermi surface are at 300 K, without spin–orbit coupling. The plasma frequency is Drude's, unscreened. All electrons are taken to have one mean free path λ, which isn't calculated. Correlations that make electrons heavier are left out.", "These are the figures of the magnetic order that is given, and can change much with that order."], "caution": "The crystal's structure or ground state is in some doubt; see the notes after the results.", "structure": {"cell": {"a": 4.862, "b": 8.194, "c": 8.458}, "sites": [["Zr", "2a", 0, 0, 0], ["Ni", "4h", 0, 0.2652, 0.5], ["Ni", "8k", 0.25, 0.25, 0.25], ["Al", "4g", 0, 0.3368, 0], ["Al", "4i", 0, 0, 0.3447], ["Al", "4j", 0.5, 0, 0.1877]], "relaxed_in": "r²SCAN", "starting_structure": "a calculated one from the Alexandria database"}, "values": {"plasma_frequency_eV": 3.18, "rms_fermi_velocity_1e5_m_per_s": 3.35, "resistivity_times_mean_free_path_1e-16_ohm_m2": 18.9, "lowest_plasma_frequency_eV": 2.37, "highest_plasma_frequency_eV": 4.36, "resistivity_times_mean_free_path_along_best_axis_1e-16_ohm_m2": 11.6, "resistivity_times_mean_free_path_along_worst_axis_1e-16_ohm_m2": 28.0, "spin_polarisation_of_current_percent": -4}, "ground_state": {"method": "r²SCAN", "program": "dft", "energy_above_hull_meV_per_atom": 68, "magnetic_order": "ferromagnetic", "kind_of_order_is_decided_in_this_method": false}, "notes_on_the_results": {"notes": ["The plasma frequency is 4.36 eV along b, 2.37 along c and 2.37 along a, with a root mean square of 3.18.", "The resistivity times λ is 11.6 × 10⁻¹⁶ Ω m² along b, 27.4 along a and 28.0 along c, with a harmonic mean of 18.9.", "The mean plasma frequency is 2.20 eV for the majority spin and 2.29 eV for the minority spin, which add in squares. In these sums the two spins have 0.29 and 0.16 states per eV and atom, with root-mean-square velocities of 2.89 and 4.06 × 10⁵ m/s. With one relaxation time, the current's spin polarisation is 4%, in favour of the minority spin.", "The remaining notes are on the crystal's structure and ground state.", "The magnetic order is undecided, since the lowest states are too close to rank with confidence. DFT often gives a metal weak moments that the real one lacks, so this one's may not be real."]}, "run_times": {"this_property": ["r²SCAN single point with band energies, 9 runs (13 atoms, 540 k-points, spin-polarised): from 20 s (bands at 89 k-points) to 52 s (bands at 320 k-points) on 16 vCPUs, summing to 5.5 min.", "BoltzTraP2, band interpolation and Boltzmann transport, 4 runs (13 atoms, 12 bands): from 4 s (89 irreducible k-points) to 12 s (1,408 irreducible k-points) on 4 vCPUs (AMD EPYC), summing to 26 s.", "Together these used 90 vCPU-minutes."]}}